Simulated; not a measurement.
{"formula": "Ba2AgPtO6", "space_group": "I4/m", "property": "magnetic ground state among collinear orders", "method": {"name": "r²SCAN", "program": "dft", "known_error": "On oxides and halides that come out as metals without a U in our tests, it told rightly whether a magnet has a net moment or is an antiferromagnet in 25 of 44, and gave moments to 32 of 38 that have no magnetic order. Its competing phases and elements may have used any of our builds. Put on one zero, their energies agreed within 0.13 meV per atom in nine of ten, but about one magnetic run in fifty ended in another state."}, "notes": ["The moments are spins alone, and a site's is that within a sphere whose radius is about 0.4 of its atom's shortest bond.", "A label such as O2 counts that element's sites, in the structure's order.", "The values with spin–orbit coupling rest on a further run, with no atom moved and the spins started along c. All the others leave it out.", "Without a U, r²SCAN can turn an insulating oxide or halide with moments into a metal.", "The magnetic orders were compared without spin–orbit coupling, which is strong on Pt, and can change which is lowest.", "r²SCAN can give a metal moments that are too large, or that the real one lacks, and can choose the wrong order."], "caution": "Some of these results are doubtful; see the notes after them.", "values": {"magnetic_order": "ferromagnetic", "kind_of_order_is_decided_in_this_method": true, "net_moment_μB_per_formula_unit": 2.94, "magnetisation_T": 0.24, "site_moments_μB": {"Ag": 0.36, "Pt": 0.65, "O2": 0.27, "O1": 0.24}, "spin_polarisation_at_fermi_level_percent": -76, "with_spin_orbit": {"sizes_of_spin_moments_μB": {"Ag": 0.33, "Pt": 0.57, "O": 0.23}, "net_spin_moment_μB_per_formula_unit": 2.63}, "without_it_on_the_same_k_points": {"sizes_of_spin_moments_μB": {"Ag": 0.38, "Pt": 0.66, "O": 0.26}, "net_spin_moment_μB_per_formula_unit": 2.99}, "list_of_orders_from_another_structure_or_filling": [{"order": "parallel spins", "energy_meV_per_magnetic_atom": 0}, {"order": "spins opposed in none of the Ag–Pt pairs at 4.08 Å, half at 4.21 Å, half of the Pt–Pt pairs at 5.84 Å and all of the Ag–Ag pairs at 5.86 Å", "energy_meV_per_magnetic_atom": 32}, {"order": "spins opposed in half of the Ag–Pt pairs at 4.08 Å, none at 4.21 Å, half of the Pt–Pt pairs at 5.84 Å and none of the Ag–Ag pairs at 5.86 Å", "energy_meV_per_magnetic_atom": 33}]}, "structure": {"cell": {"a": 5.716, "c": 8.877}, "sites": [["Ag", "2a", 0, 0, 0], ["Ba", "4d", 0, 0.5, 0.25], ["Pt", "2b", 0, 0, 0.5], ["O", "4e", 0, 0, 0.2804], ["O", "8h", 0.2094, 0.3166, 0]], "relaxed_in": "r²SCAN", "starting_structure": "a calculated one from the Alexandria database"}, "ground_state": {"method": "r²SCAN", "program": "dft", "energy_above_hull_meV_per_atom": 85}, "notes_on_the_results": {"notes": ["By their coarse meshes of k-points, the list's energies can be several meV off.", "The runs in the list of orders had another structure, spin state or filling of the orbitals than the ground state, so their energies don't measure the coupling of its spins.", "The polarisation is averaged over about 0.1 eV, and is negative since it favours the minority spin.", "The crystal's relaxation began in space group P2_1/c with 20 atoms in the primitive cell, and ended within 0.03 Å of the higher symmetry of space group I4/m.", "The pairs that O bridges at over 140° are Ag–O–Pt at 4.04 Å (156°) and 4.44 Å (180°).", "This is the lowest state found from 19 collinear starts. The list's distances and energies, per Ag or Pt atom, are from rougher runs with fewer k-points, on the structure to which parallel spins first relaxed. With the two compared states relaxed and with the full k-points, the best other state lies 13.5 meV per Ag or Pt atom higher. The list leaves out further states, from +34 up.", "Parallel spins gain 27 meV per Ag or Pt atom by a distortion that changes the crystal's symmetry, to which an opposed order led, and the comparison allows for that.", "It isn't a half-metal: the majority spin has a gap of 1.99 eV, but the Fermi level lies 0.06 eV below it."]}}